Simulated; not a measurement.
{"formula": "LiTlAgBr3", "space_group": "P2_1/m", "property": "band gap", "method": {"name": "HSE06, without phonons or spin–orbit coupling, but for the values that name the coupling", "program": "dft", "known_error": "In our tests on 80 compounds of Cu or Ag, HSE06 missed the measured gap by 0.35 eV on average, and was usually too narrow."}, "notes": ["The change that spin–orbit coupling makes to the gap is from HSE06 made self-consistent with it.", "In our tests on five halides of Tl or Pb, HSE06's gap with the coupling was 0.4 to 1.0 eV narrower than the measured one.", "Coordinates of k are in the reciprocal axes of the conventional cell."], "values": {"band_gap_eV": 3.15, "gap_type": "indirect", "valence_top_at": "zone-boundary point k = (0.5, 0, 0)", "conduction_bottom_at": "zone-boundary point k = (0, 0, 0.5)", "least_direct_gap_eV": 3.29, "least_direct_gap_at": "zone-boundary point k = (0, 0, 0.5)", "band_gap_with_spin_orbit_eV": 3.09, "least_direct_gap_with_spin_orbit_eV": 3.22}, "structure": {"cell": {"a": 8.419, "b": 4.088, "c": 9.835, "beta": 105.68}, "sites": [["Li", "2e", 0.1553, 0.25, 0.1123], ["Tl", "2e", 0.7114, 0.25, 0.2364], ["Ag", "2e", 0.5792, 0.25, 0.6001], ["Br", "2e", 0.036, 0.25, 0.8435], ["Br", "2e", 0.2425, 0.25, 0.4708], ["Br", "2e", 0.6154, 0.25, 0.8771]], "relaxed_in": "r²SCAN+rVV10", "starting_structure": "a calculated one from the Alexandria database"}, "ground_state": {"method": "r²SCAN+rVV10", "program": "dft", "energy_above_hull_meV_per_atom": 42, "band_gap_eV": 2.57, "band_gap_with_spin_orbit_eV": 2.51, "magnetic_order": "none"}, "run_times": {"this_property": ["HSE06 single point with band energies, 2 runs (12 atoms): 16 s (12 k-points, bands at 3 k-points) and 30 s (30 k-points, bands at 5 k-points) on 16 vCPUs (Intel Xeon).", "HSE06+SOC single point with band energies (12 atoms, 12 k-points, bands at 3 k-points): 73 s on 16 vCPUs (Intel Xeon).", "Together these used 32 vCPU-minutes."]}}